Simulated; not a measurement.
{"formula": "Tl3ErBi2Se6", "space_group": "C2/m", "property": "refractive index and optical absorption", "method": {"name": "r²SCAN+rVV10 by independent particles, moved to HSE06's gap, without excitons, local fields, phonons or spin–orbit coupling", "program": "our DFT code", "known_error": "We have no test with 4f electrons held in the core, and in our tests on 54 other crystals with direct gaps over 1.2 eV, it missed the refractive index measured below the gap by 3% on average."}, "notes": ["Coordinates of k are in the reciprocal axes of the conventional cell.", "The remaining notes are on the crystal's structure and ground state.", "Er is calculated as trivalent, with its 4f electrons held in the core, so their moment and levels are left out. Its PAW file is pslibrary's, regenerated with an added f projector that was set by agreement with VASP.", "Without spin–orbit coupling, the gap in r²SCAN+rVV10 of a compound of Pb, Bi or Po can be far wider than the real one, as it is in PbTe and Bi₂Te₃.", "With spin–orbit coupling a gap in r²SCAN+rVV10 is usually too narrow, so it needn't be nearer the real one than the gap without.", "The ground state's values with spin–orbit coupling are our DFT code's without it, plus the changes that VASP finds in r²SCAN, since our DFT code can't add it with our PAW files that hold 4f electrons in the core."], "caution": "Some of these results are doubtful; see the notes after them.", "values": {"refractive_index_at_long_wavelengths": 3.47, "electronic_permittivity": 12.0, "refractive_index_at_589_nm": 4.53, "refractive_index_at_589_nm_by_polarisation": {"along b": 4.45, "perpendicular to the bc plane": 4.48, "along c": 4.67}, "birefringence_at_long_wavelengths": 0.076, "birefringence_at_589_nm": 0.23, "abbe_number": null, "onset_of_direct_absorption_at_1_per_μm_eV": 1.86, "onset_above_band_gap_eV": 0.68, "onset_of_direct_absorption_at_10_per_μm_eV": 2.23, "direct_absorption_at_589_nm_per_μm": 7.4, "efficiency_of_an_ideal_solar_cell_0.5_μm_thick_by_direct_absorption_percent": 14.6}, "structure": {"cell": {"a": 7.278, "b": 12.61, "c": 7.968, "beta": 107.71}, "sites": [["Tl", "2a", 0, 0, 0], ["Tl", "4g", 0, 0.3319, 0], ["Er", "2d", 0, 0.5, 0.5], ["Bi", "4h", 0, 0.1663, 0.5], ["Se", "4i", 0.2475, 0, 0.7128], ["Se", "8j", 0.232, 0.3382, 0.712]], "relaxed_in": "r²SCAN+rVV10", "starting_structure": "a calculated one from the Alexandria database"}, "ground_state": {"method": "r²SCAN+rVV10", "program": "our DFT code", "energy_above_hull_meV_per_atom": 3, "magnetic_order_without_4f_moments": "none"}, "notes_on_the_results": {"notes": ["Every transition is moved up by 0.24 eV, which makes the least direct gap 1.61 eV, as in HSE06. The band gap in HSE06 is 1.19 eV, and without phonons nothing is absorbed between the two.", "The transition across r²SCAN+rVV10's least direct gap, at the zone-boundary point k = (0, 1, 0), is forbidden or nearly so: its Kane energy 2|p|²/m is under 0.01 eV. The first transition at that point whose mean Kane energy is 1 eV or more lies 0.28 eV higher.", "Some polarisation reaches 1 per μm at 1.83 eV, and at 1.94 eV all of them do, a spread of 0.11 eV. The first polarisation lies at 49° from c and the last along b, 90° apart.", "Up to 9 eV, the mean ε₂, smoothed by 0.1 eV, has a peak of 27 at 3.3 eV.", "Light of 589 nm lies above the direct gap, so the index there is the real part of a complex one, which we haven't tested and which can change fast with the wavelength. The mean index rises by 0.7974 from 656 to 486 nm, for an Abbe number of 4.4, which doesn't count, since the crystal absorbs at or near those wavelengths.", "Sunlight (AM1.5G) offers 40.6 mA/cm² above the band gap of 1.19 eV, of which a film 500 nm thick on a mirror, with no reflection at its front, absorbs 18.2 by direct transitions. With only the radiative loss of a perfect absorber with that gap, a film's efficiency would be 14.6%. With so indirect a gap a real film also absorbs with a phonon's help, as silicon does, and could be far more efficient.", "With Tl and Bi, spin–orbit coupling could lower the edge by anything from almost nothing to about 1.2 eV, and no value from this spectrum is corrected for that. If p, d or f levels of Tl and Bi form a band edge, spin–orbit coupling mixes them, which can brighten a weak or forbidden transition, though not one that parity forbids, and can shrink the spread between polarisations. The 4f electrons of Er are held in the core, so every transition from or to them is missing, and the real crystal can absorb light below these onsets.", "Spin–orbit coupling, which is left out, may take much of so narrow a gap or invert it, which would make this spectrum's edge false.", "The onsets share the error of HSE06's gap. We have no test on a narrow gap among heavy atoms with 4f electrons in the core, and in our tests on 56 compounds of Tl, Pb or Bi, HSE06 without spin–orbit coupling missed the measured gap by 0.5 eV on average, and was usually too wide.", "The remaining notes are on the crystal's structure and ground state.", "The ground state's band edges weren't searched for again with spin–orbit coupling, so its gap with that may be too wide."]}, "run_times": {"this_property": ["Our DFT code, HSE06 single point with band energies (12 atoms, 45 k-points, bands at 6 k-points): 6.3 min on 16 vCPUs (Intel Xeon).", "Our DFT code, r²SCAN+rVV10 single point with independent-particle optics (12 atoms, 48 k-points, 155 bands, k·p interpolation between the k-points): 2.4 min on 4 vCPUs (Intel Xeon).", "Our DFT code, r²SCAN+rVV10 single point with independent-particle optics (12 atoms, 48 k-points, 1 k-point for the optics, 25 empty bands): 86 s on 4 vCPUs (Intel Xeon).", "Together these used 1.9 vCPU-hours."]}}